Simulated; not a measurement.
{"formula": "CuMnFeTe4", "space_group": "P4_122", "property": "magnetic ground state among collinear orders", "method": {"name": "r²SCAN", "program": "dft", "known_error": "On metals of V to Ni other than oxides and halides in our tests, it told rightly whether a magnet has a net moment or is an antiferromagnet in 82 of 96, made strong magnets' net moments 14% too large on average, and gave moments to 13 of 22 that have no magnetic order. Its competing phases and elements may have used any of our builds. Put on one zero, their energies agreed within 0.13 meV per atom in nine of ten, but about one magnetic run in fifty ended in another state."}, "notes": ["The moments are spins alone, and a site's is that within a sphere whose radius is about 0.4 of its atom's shortest bond.", "A label such as Te1 counts that element's sites, in the structure's order.", "The values with spin–orbit coupling rest on a further run, with no atom moved and the spins started along c. All the others leave it out.", "The polarisation is averaged over about 0.1 eV.", "Moments that are too large can reverse the polarisation's sign, as they do in iron.", "In our tests r²SCAN made most magnetic metals' net moments too large, a few by over half. A weak moment can be several times too large, and even a large one may not be real."], "caution": "Some of these results are doubtful; see the notes after them.", "structure": {"cell": {"a": 7.904, "c": 11.179}, "sites": [["Cu", "4c", 0.2531, 0.2531, 0.375], ["Mn", "4a", 0, 0.2503, 0], ["Fe", "4b", 0.5, 0.2511, 0], ["Te", "8d", 0.0128, 0.255, 0.7535], ["Te", "8d", 0.255, 0.4879, 0.9908]], "relaxed_in": "r²SCAN", "starting_structure": "a calculated one from the Open Quantum Materials Database"}, "values": {"magnetic_order": "ferromagnetic", "kind_of_order_is_decided_in_this_method": true, "net_moment_μB_per_formula_unit": 6.12, "magnetisation_T": 0.41, "site_moments_μB": {"Cu": -0.09, "Mn": 3.9, "Fe": 2.83, "Te1": -0.11, "Te2": -0.09}, "spin_polarisation_at_fermi_level_percent": 56, "with_spin_orbit": {"sizes_of_spin_moments_μB": {"Mn": 3.91, "Fe": 2.82}, "net_spin_moment_μB_per_formula_unit": 6.17}, "without_it_on_the_same_k_points": {"sizes_of_spin_moments_μB": {"Mn": 3.9, "Fe": 2.81}, "net_spin_moment_μB_per_formula_unit": 6.07}, "list_of_orders": [{"order": "parallel spins", "energy_meV_per_magnetic_atom": 0}, {"order": "spins opposed in half of the Fe–Fe pairs at 3.94 Å, 3/4 of the Fe–Mn pairs at 3.95 Å and half of the Mn–Mn pairs at 3.95 Å", "energy_meV_per_magnetic_atom": 14.9}, {"order": "spins opposed in all of the Fe–Fe pairs at 3.94 Å, half of the Fe–Mn pairs at 3.95 Å and all of the Mn–Mn pairs at 3.95 Å", "energy_meV_per_magnetic_atom": 16.7}, {"order": "Fe opposed to Mn (spins opposed in none of the Fe–Fe pairs at 3.94 Å, all of the Fe–Mn pairs at 3.95 Å and none of the Mn–Mn pairs at 3.95 Å)", "energy_meV_per_magnetic_atom": 73}]}, "ground_state": {"method": "r²SCAN", "program": "dft", "energy_above_hull_meV_per_atom": 54}, "notes_on_the_results": {"notes": ["By their coarse meshes of k-points, the list's energies can be several meV off.", "This is the lowest state found from 13 collinear starts. The list's distances and energies, per Mn or Fe atom, are from rougher runs with fewer k-points, on the structure relaxed from parallel spins. With the two compared states relaxed and with the full k-points, the best other state lies 8.3 meV per Mn or Fe atom higher. The list leaves out further states, from +61 up."]}}